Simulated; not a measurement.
{"formula": "NaMnF3", "space_group": "Pnma", "property": "relaxed structure and ground state", "method": {"name": "r²SCAN", "program": "VASP 6.6.1", "in_general": "The crystal is relaxed with density functional theory in VASP, a plane-wave PAW code, using r²SCAN, a meta-GGA functional, with spin. DFT starts from a learned potential's guess (PET-MAD or PET-OMat) where that lies near the starting structure, and from the starting structure too where the guess goes far. A few collinear magnetic orders are tried wherever a moment survives, and the relaxation keeps the starting symmetry unless such an order lowers it. All this is at 0 K, for perfectly ordered crystals, without zero-point energy, spin–orbit coupling, a Hubbard U or long-range dispersion forces. VASP gives the energies, forces and stresses, and our own optimiser moves the atoms and the cell, with the stress corrected for the finite cutoff."}, "structure": {"cell": {"a": 5.737, "b": 7.936, "c": 5.493}, "sites": [["Na", "4c", 0.0608, 0.25, 0.5172], ["Mn", "4a", 0, 0, 0], ["F", "4c", 0.4423, 0.25, 0.3759], ["F", "8d", 0.1953, 0.5655, 0.3097]], "relaxed_in": "r²SCAN", "starting_structure": "a measured one from the Crystallography Open Database", "before_relaxation": {"space_group": "Pnma", "cell": {"a": 5.747, "b": 8.004, "c": 5.548}, "sites": [["Na", "4c", 0.0532, 0.25, 0.4926], ["Mn", "4a", 0, 0, 0], ["F", "4c", 0.4466, 0.25, 0.3792], ["F", "8d", 0.1935, 0.5578, 0.3124]]}}, "values": {"volume_Å3_per_atom": 12.5, "density_g_per_cm3": 3.58, "formation_energy_eV_per_atom": -2.954, "cohesive_energy_eV_per_atom": 4.32, "band_gap_eV": 3.18, "least_direct_gap_eV": 3.29, "magnetic_order": "antiferromagnetic", "net_spin_moment_μB_per_formula_unit": 0.0, "largest_atomic_spin_moment_μB": 4.22}, "measured": ["Measured at an unlisted temperature: a = 5.747 Å, b = 8.004 Å and c = 5.548 Å (Ricerca Scientifica 39, 21, 1969; COD 1527946). The relaxed volume is 2.0% smaller. In the measured cell, the relaxed fractional coordinates put every atom within 0.15 Å of its measured place."], "notes_on_the_results": {"notes": ["Relaxed NaMnF₃: space group Pnma, 20 atoms in the primitive cell, 12.50 Å³ per atom, 3.58 g/cm³", "Neighbours: Na has 8 F at 2.26 to 2.86 Å [1 more F at 3.40 Å]. Mn has 6 F (4 at 2.10 and 2 at 2.12 Å) [MnF₆ octahedron, angles 87 to 93°]. F1 has 2 Mn at 2.12 Å and 2 Na at 2.26 and 2.32 Å. F2 has 2 Mn at 2.10 Å and 3 Na (1 at 2.28, 1 at 2.59 and 1 at 2.86 Å). The shortest Na–Mn distance is 3.21 Å, Na–Na 3.84 Å and Mn–Mn 3.97 Å.", "Formation energy: −2.954 eV per atom, from bcc Na (space group Im-3m), antiferromagnetic δ-Mn (space group Im-3m, lower in r²SCAN than its usual form) and F₂ molecules.", "Magnetism: antiferromagnetic, with no net moment. Spins are opposed in all of the Mn–Mn pairs at 3.97 Å and in none at 5.49 Å. The spins form alternating (110) layers, 2.3 Å apart. The pairs that F bridges at over 140° are Mn–F–Mn at 3.97 Å (142°), all opposed. The moments within atomic spheres, whose radii are about 0.4 of each atom's shortest bond and so grow with it, are Mn ±4.22 μB.", "This is the lowest state found from 17 collinear starts. On the structure relaxed from parallel spins, rougher runs with fewer k-points give the states these energies in meV per Mn, by the share of Mn–Mn pairs that are opposed: this order (all at 3.97 Å, none at 5.49 Å and none at 5.61 Å), −37; 5/6 at 3.97 Å, none at 5.49 Å and half at 5.61 Å, −32; 2/3 at 3.97 Å, none at 5.49 Å and all at 5.61 Å, −26; 2/3 at 3.97 Å, all at 5.49 Å and half at 5.61 Å, −19.2; parallel, 0. With the full k-points, and relaxed only where that promised a gain, this state lies 37 meV per Mn below parallel spins. This order promised next to none, so its structure is the one to which the parallel start relaxed. The list leaves out further states, from −18.4 up.", "Band gap (r²SCAN): 3.18 eV, indirect, from the zone-boundary point k = (0, 0.5, 0.5) to Γ. The least direct gap is 3.29 eV, at Γ. Here k is in the reciprocal axes of the conventional cell."]}, "run_times": {"this_calculation": ["VASP, r²SCAN single point, 15 runs (spin-polarised, light settings): from 7.3 min (20 atoms, 24 k-points) to 28 min (40 atoms, 12 k-points) on 4 vCPUs (AMD EPYC), summing to 4.3 h.", "VASP, r²SCAN single point, 7 runs (spin-polarised): from 4.2 min (20 atoms, 24 k-points, light settings) to 14 min (40 atoms, 16 k-points, light settings) on 16 vCPUs (AMD EPYC), summing to 69 min.", "The learned potential PET-OMat, finite-difference Hessian to precondition DFT's relaxation (20 atoms): 8 s on 4 vCPUs (AMD EPYC).", "VASP, r²SCAN relaxation (20 atoms, 24 k-points, spin-polarised, 3 steps): 13 min on 16 vCPUs (AMD EPYC).", "VASP, r²SCAN single point with band energies (20 atoms, 90 k-points, bands at 120 k-points, spin-polarised): 30 min on 16 vCPUs (AMD EPYC).", "Together these used 47 vCPU-hours."]}}